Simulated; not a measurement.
{"formula": "Ir", "space_group": "Fm-3m", "property": "sound speeds, the Debye temperature, and rough estimates of the thermal conductivity", "method": {"name": "Christoffel's equation for sound, starting from the crystal as relaxed in MS2", "program": "VASP 6.6.1", "run_in": "MS2", "by_quantity": ["Debye temperature, longitudinal speed of sound, transverse speed of sound: MS2, from the elastic constants"], "in_general": "The elastic constants, from strained cells in the ground state's own method, give the speeds and the Debye temperature. Cahill's model gives the conductivity of a glass, and Slack's formula a rough one for the crystal, with no scattering calculated and the anharmonicity guessed from Poisson's ratio. In our test on 51 measured crystals, with r²SCAN's elastic constants, Slack's was typically off by a factor of 2.6, either way. The ground state's own program gives the stresses. Our own scripts fit the elastic constants to them, and apply the published formulas."}, "structure": {"cell": {"a": 3.82}, "sites": [["Ir", "4a", 0, 0, 0]], "relaxed_in": "MS2", "starting_structure": "a measured one from the Crystallography Open Database"}, "values": {"longitudinal_sound_speed_of_a_polycrystal_in_km/s": 5.68, "shear_sound_speed_of_a_polycrystal_in_km/s": 3.32, "Debye_mean_of_the_sound_speeds_in_km/s": 3.67, "highest_sound_speed_in_any_direction_in_km/s": 5.89, "lowest_sound_speed_in_any_direction_in_km/s": 2.96, "acoustic_impedance_of_a_polycrystal_in_MRayl": 130.0, "Debye_temperature_from_the_elastic_constants_in_K": 454, "least_lattice_thermal_conductivity_at_300_K_by_Cahill's_model_in_W/(m_K)": 1.03, "lattice_thermal_conductivity_at_300_K_by_Slack's_formula_in_W/(m_K)": null}, "notes_on_the_results": {"notes": ["Sound, from the elastic constants by VASP's MS2: in a polycrystal 5.68 km/s lengthwise and 3.32 in shear, from a bulk modulus of 401 GPa, a shear modulus of 253 GPa and a density of 22.91 g/cm³. Its acoustic impedance is 130.0 MRayl.", "The three waves' speeds in km/s are 5.41, 3.59 and 3.59 along a. Over all directions they range from 2.96 to 5.89.", "Debye temperature: 454 K, from a mean speed of 3.67 km/s, which is over the single crystal's directions and weights the slowest waves most.", "Cahill's model gives 1.03 W/(m K) at 300 K for the conductivity that its lattice would have as a glass, which is roughly the least that it could have.", "In MS2 it is a metal, whose electrons carry and scatter heat, so Slack's estimate is left out."]}, "run_times": {"this_calculation": ["The learned potential PET-OMat, finite-difference Hessian to precondition DFT's relaxation, 2 runs (1 atom): 1 s each on 4 vCPUs (AMD EPYC).", "VASP, MS2 relaxation in a fixed cell for the elastic constants, 2 runs (1 atom, 30×30×30 k-mesh, 1 step): 2.6 to 2.8 min each on 16 vCPUs (AMD EPYC).", "Together these used 86 vCPU-minutes."]}}